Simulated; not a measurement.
{"guest": "Cl", "face": "NiAl(110)", "about": "Cl in place of Ni, from the face inwards. That bears on whether it gathers at the face of a growing film of NiAl, or is buried in it. The face was cut from the crystal with a = 2.88 Å, with Al and Ni outermost.", "method": "Plane-wave PAW DFT in VASP 6.6.1, with its usual datasets at 450 eV. rev-vdW-DF2 made the structures, from the proposals of the learned potential PET-MAD. RPBE, BEEF-vdW and r²SCAN+rVV10 are single points on those, with all lengths scaled to each one's own lattice. The face is an ideal one, in a small cell with no other defect, and energies are electronic unless they say otherwise. The slab is Al36Ni36, 10.3 Å thick with its lowest 24 atoms held, in a cell of 0.70 nm² by 23.7 Å. Its k-mesh is 3×3 for structures and 4×4 shifted for energies, which are extrapolated from a Gaussian smearing of 0.2 eV, and have a dipole correction. The slab's runs have no spin, and each state was tested for a magnet from one start in rev-vdW-DF2. Against rev-vdW-DF2's, lengths are +1.3% in RPBE, +0.7% in BEEF-vdW, -0.7% in r²SCAN+rVV10. The guest is counted from HCl less ½ H2, in the gas, and the atom that it replaces from ferromagnetic solid Ni, which needn't be in equilibrium with this compound.", "search": "One Ni atom was replaced in each of 3 of its planes. At each site, PET-MAD relaxed 32 starts up to 1.5 Å off the site, and DFT the lowest one or two that stayed within 2.4 Å of it and left the other atoms on theirs. Any structure in which whole planes of the film had slid was set aside, even if lower, since these values are for the unfaulted film. The guest may be lower between the atoms, on top of the face, or where a neighbour has filled the site, none of which is sought here, and nor is any barrier.", "known_errors": ["Our check against measurements, mostly quoted ones, had only lone atoms in pure metals, with no halogen and only two on a lattice site. It added the interstitials' zero-point energies. For the deepest H's energy against the enthalpy of solution in the bulk, in 14 cases (H), rev-vdW-DF2 was off by a mean 0.11 eV (24% of their mean size), and by 21% in the changes between them, which met our mark. The first figure is 42% in RPBE, 52% in BEEF-vdW and 23% in r²SCAN+rVV10. For the face's state against the deepest, beside the enthalpy of segregation, in 15 cases (C, S, Si and H), rev-vdW-DF2 was off by a mean 0.29 eV (23% of their mean size), and by 56% in the changes between them, which missed our mark. The first figure is 25% in RPBE, 25% in BEEF-vdW and 30% in r²SCAN+rVV10. Those on a lattice site were off by 0.70 eV (50%) and 0.75 eV (79%), against measurements that we had marked beforehand as weak.", "In random samples, the differences between a case's states and tops moved by a mean 0.01 eV (1% of their mean size) and at most 0.10 eV, in 174 cases, with two more k-points each way in rev-vdW-DF2. Lone atoms' formation energies then moved by a mean 0.01 eV (1% of their mean size) and at most 0.14 eV, in 171 cases. The Bader charges' grid wasn't tested.", "Our DFT code, a second code with its own datasets, differed on the energies between states and tops by a mean 0.02 eV (1% of their mean size) and at most 0.14 eV, in 122 cases, and in r²SCAN+rVV10 by a mean 0.02 eV (1% of their mean size) and at most 0.15 eV, in 122 cases. It didn't repeat the formation energies.", "On lattice sites, a larger slab moved those differences in rev-vdW-DF2 by a mean 0.11 eV (13% of their mean size) and at most 0.53 eV, in 18 cases, and the formation energies by a mean 0.09 eV (5% of their mean size) and at most 0.59 eV, in 20 cases.", "Between the atoms, a larger slab moved those differences in rev-vdW-DF2 by a mean 0.08 eV (4% of their mean size) and at most 0.37 eV, in 9 cases, and the formation energies by a mean 0.05 eV (4% of their mean size) and at most 0.20 eV, in 9 cases.", "With three times the starts, on the same potential, 1 of 119 states and 1 of 15 tops were new or over 0.05 eV lower."], "sites": [{"site_under_the_outermost_atoms_Å": 0.2, "the_guest_lies": "beside or over the vacancy, rather than in it", "formation_energy_eV": {"rev-vdW-DF2": -0.37, "RPBE": 0.1, "BEEF-vdW": -0.13, "r²SCAN+rVV10": -0.41, "range": "0.51 eV, 202% of their mean size", "signs": "differ"}, "energy_over_that_at_4.2_Å_eV": {"rev-vdW-DF2": -4.37, "RPBE": -4.47, "BEEF-vdW": -4.5, "r²SCAN+rVV10": -5.05, "range": "0.68 eV, 15% of their mean size", "signs": "agree"}, "in_rev-vdW-DF2": {"move_off_the_site_Å": 2.36, "height_over_the_clean_face's_outermost_atoms_Å": 1.58, "nearest_neighbours_Å": {"Al": [2.29], "Ni": [2.38]}, "bader_charge_e": -0.74, "largest_move_of_a_film_atom_Å": 0.12, "it_and_its_neighbours_Å": "Cl 0.00 0.00 1.58; Al -1.53 -0.57 -0.02; Ni 0.03 1.59 -0.18"}}, {"site_under_the_outermost_atoms_Å": 2.1, "the_guest_lies": "in the site", "formation_energy_eV": {"rev-vdW-DF2": 3.36, "RPBE": 4.04, "BEEF-vdW": 3.8, "r²SCAN+rVV10": 3.97, "range": "0.68 eV, 18% of their mean size", "signs": "agree"}, "energy_over_that_at_4.2_Å_eV": {"rev-vdW-DF2": -0.63, "RPBE": -0.54, "BEEF-vdW": -0.57, "r²SCAN+rVV10": -0.68, "range": "0.14 eV, 23% of their mean size", "signs": "agree"}, "in_rev-vdW-DF2": {"move_off_the_site_Å": 0.59, "height_over_the_clean_face's_outermost_atoms_Å": -1.55, "nearest_neighbours_Å": {"Ni": [2.55, 2.55, 3.03, 3.03], "Al": [2.57, 2.57, 2.61, 2.61, 2.64, 2.64, 2.99, 2.99]}, "bader_charge_e": -1.06, "largest_move_of_a_film_atom_Å": 0.5, "it_and_its_neighbours_Å": "Cl 0.00 0.00 -1.55; Ni -1.95 -0.71 -0.07; Ni 1.96 0.70 -0.07; Al -0.53 1.47 0.48; Al 0.53 -1.47 0.48; Al 1.45 2.09 -2.12; Al -1.45 -2.09 -2.12; Al -2.48 0.70 -2.11; Al 2.48 -0.70 -2.11; Al -0.48 1.35 -4.18; Al 0.48 -1.35 -4.18; Ni -0.99 2.79 -2.19; Ni 0.99 -2.79 -2.19"}}, {"site_under_the_outermost_atoms_Å": 4.2, "the_guest_lies": "in the site", "formation_energy_eV": {"rev-vdW-DF2": 3.99, "RPBE": 4.58, "BEEF-vdW": 4.37, "r²SCAN+rVV10": 4.65, "range": "0.66 eV, 15% of their mean size", "signs": "agree"}, "in_rev-vdW-DF2": {"move_off_the_site_Å": 0.03, "height_over_the_clean_face's_outermost_atoms_Å": -4.13, "nearest_neighbours_Å": {"Al": [2.56, 2.57, 2.59, 2.59, 2.6, 2.61, 2.66, 2.66], "Ni": [2.96, 2.96, 2.97, 2.97, 2.99, 3.0]}, "bader_charge_e": -1.16, "largest_move_of_a_film_atom_Å": 0.2, "it_and_its_neighbours_Å": "Cl 0.00 0.00 -4.13; Al 1.45 2.11 -4.12; Al -1.47 -2.11 -4.12; Al 0.49 -1.39 -6.25; Al -0.51 1.39 -6.25; Al 2.50 -0.72 -4.12; Al -2.51 0.71 -4.12; Al 0.50 -1.43 -1.94; Al -0.52 1.42 -1.94; Ni 1.95 0.70 -2.01; Ni 0.98 -2.80 -4.10; Ni -1.00 2.79 -4.10; Ni -1.97 -0.70 -2.01; Ni 1.98 0.71 -6.25; Ni -2.00 -0.71 -6.25"}}], "run_times": ["rev-vdW-DF2 single points on a crystal at several volumes in VASP, 2 runs (1 to 2 atoms): 356 to 381 s each on 16 vCPUs (AMD EPYC).", "RPBE single points on a crystal at several volumes in VASP, 2 runs (1 to 2 atoms): 28 to 41 s each on 16 vCPUs (AMD EPYC).", "BEEF-vdW single points on a crystal at several volumes in VASP, 2 runs (1 to 2 atoms): 380 to 385 s each on 16 vCPUs (AMD EPYC).", "r²SCAN+rVV10 single points on a crystal at several volumes in VASP, 2 runs (1 to 2 atoms): 86 to 106 s each on 16 vCPUs (AMD EPYC).", "a search with the learned potential PET-MAD, 4 runs (72 atoms): 53 to 101 s each on 16 vCPUs (AMD EPYC, Intel Xeon).", "rev-vdW-DF2 relaxation of a slab in VASP, with the learned potential PET-MAD choosing the steps, 6 runs (72 atoms): 643 to 1,220 s each on 16 vCPUs (AMD EPYC).", "rev-vdW-DF2 single point on a slab in VASP, with Bader's charges by critic2, 5 runs (72 atoms): 453 to 915 s each on 16 vCPUs (AMD EPYC, Intel Xeon).", "RPBE, BEEF-vdW and r²SCAN+rVV10 single points on a slab in VASP, 4 runs (72 atoms): 2,280 to 3,639 s each on 16 vCPUs (AMD EPYC).", "rev-vdW-DF2 test for spin in VASP, 4 runs (72 atoms): 1,270 to 4,014 s each on 16 vCPUs (AMD EPYC, Intel Xeon).", "rev-vdW-DF2 relaxation of a molecule, and its single points in four functionals, in VASP, 2 runs (2 atoms): 132 to 182 s each on 16 vCPUs (AMD EPYC)."]}